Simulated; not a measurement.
{"formula": "PdAuSe4", "space_group": "P2/m", "property": "Mössbauer parameters", "of": {"nucleus": "197Au"}, "method": {"name": "r²SCAN", "program": "dft", "known_error": "Those of linear gold(I) were 11 to 38% too small, and those of square-planar gold(III) up to 1.9 mm/s off, most of all where the measured one is near zero."}, "notes": ["Spin–orbit coupling is left out, which can move the gradients at and beside Au. In our tests it moved some heavy elements' by next to nothing, and Bi's in Bi₂Se₃ by over half."], "structure": {"cell": {"a": 4.983, "b": 3.775, "c": 7.233, "beta": 90.93}, "sites": [["Pd", "1a", 0, 0, 0], ["Au", "1f", 0, 0.5, 0.5], ["Se", "2m", 0.21, 0, 0.3225], ["Se", "2n", 0.316, 0.5, 0.8959]], "relaxed_in": "r²SCAN", "starting_structure": "a guess, made by putting other elements into another crystal's structure, and relaxing or resizing it with learned potentials"}, "values": {"sites": {"Au": {"isomer_shift_mm_per_s": null, "quadrupole_splitting_mm_per_s": 2.91, "Vzz_1e21_V_per_m2": 26.9, "asymmetry": 0.35, "Vzz_axis": "at 89° to its shortest bond (to Se)"}}}, "ground_state": {"method": "r²SCAN", "program": "dft", "energy_above_hull_meV_per_atom": 3, "magnetic_order": "none"}, "notes_on_the_results": {"notes": ["The parameters are for atoms at rest. Velocities are for the γ ray of 77.3 keV. The splitting has the sign of eQVzz, for the ground level's tabulated quadrupole moment Q of +547 mb (Stone, IAEA, INDC(NDS)-0833, 2021).", "At Au the isomer shift comes out as +1.91 mm/s.", "By Löwdin's projections in the DFT code, Au's d orbitals hold 9.48 electrons, and dxy + dx²−y² − (dxz + dyz)/2 − dz² is −0.32, with z along the axis of Vzz. These counts move charge from anions to cations, so they compare only between sites with like neighbours, and to about 0.03 electron. A positive imbalance makes Vzz more positive, but uneven p orbitals, which aren't counted, often outweigh it.", "The isomer shift is against a source in Pt, from the density at the nucleus by a straight line that is fitted to the measured shifts of 12 sites. It misses those by nearly a fifth of their range, so the shift isn't given as a value."]}, "run_times": {"this_property": ["r²SCAN single point with electric field gradients (6 atoms, 2,880 k-points): 28 s on 16 vCPUs (Intel Xeon).", "r²SCAN single point with electric field gradients on a coarser k-mesh as a check (6 atoms, 1,400 k-points): 97 s on 4 vCPUs (Intel Xeon).", "r²SCAN single point (6 atoms, 630 k-points): 39 s on 4 vCPUs (AMD EPYC).", "Together these used 17 vCPU-minutes."]}}